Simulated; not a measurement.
{"formula": "Tl4CdI6", "space_group": "P4/mnc", "property": "lattice thermal conductivity", "of": {"temperature_K": 300}, "method": {"name": "the phonons' Boltzmann equation with three-phonon, four-phonon and isotope scattering, and wave-like tunnelling between branches, on forces from r²SCAN+rVV10", "program": "The DFT code, phono3py 4.13 and FourPhonon 1.3, with our own scripts for the force constants", "known_error": "In our tests near 300 K, some in PBEsol, crystals that were too anharmonic for this method or had imaginary modes came out at 0.3 to 4 times the measured value."}, "notes": ["An element's sites are numbered in the order in which the structure lists them.", "Wavevectors q are in the reciprocal axes of the conventional cell.", "The vibrations are calculated without spin–orbit coupling, which can shift them with such heavy atoms.", "The remaining notes are on the crystal's structure and ground state.", "Without spin–orbit coupling, the gap in r²SCAN+rVV10 of a halide of Tl or Pb is typically about 10% too narrow.", "With spin–orbit coupling a gap in r²SCAN+rVV10 is usually too narrow, so it needn't be nearer the real one than the gap without."], "caution": "Some of these results are doubtful; see the notes after them.", "structure": {"cell": {"a": 9.102, "c": 9.706}, "sites": [["Tl", "8g", 0.1457, 0.6457, 0.25], ["Cd", "2a", 0, 0, 0], ["I", "4e", 0, 0, 0.2933], ["I", "8h", 0.1417, 0.3122, 0]], "relaxed_in": "r²SCAN+rVV10", "starting_structure": "a measured one from the Crystallography Open Database"}, "values": {"conductivity_W_per_m_K": null}, "ground_state": {"method": "r²SCAN+rVV10", "program": "dft", "energy_above_hull_meV_per_atom": 0, "magnetic_order": "none"}, "notes_on_the_results": {"notes": ["The conductivity isn't settled, since at 300 K the calculated widths of its phonons are on average 13.5% of their frequencies, and we trust this perturbation theory only up to 8%. The fitted force constants give no imaginary phonon.", "The solution itself came to 0.23 W/(m K), as a mean over directions. That and the figures below may be far off, and count as no values. In our tests, crystals that were too anharmonic mostly came out at 0.4 to 0.9 times their measured conductivities, but CuI at 4 times. The force constants were fitted to the forces in 62 randomly displaced supercells, with Born charges found by perturbation theory with r²SCAN.", "By direction, the solution came to 0.22 W/(m K) in the plane of a and b, and 0.23 along c.", "The heat capacity is 1.12 MJ/(m³ K). In displacements as large as classical thermal motion's, the cubic forces are 27% of the harmonic ones. The strongest bonds set that figure, which says little of a loosely held atom. Over all the modes, most of which carry little heat, the phonons' widths are on average 13.5% of their frequencies. Four-phonon collisions make 21% of the scattering of those that carry the heat.", "Half of the heat is carried by phonons below 14 cm⁻¹, and nine tenths below 44, in a spectrum that reaches 162 and whose widest gap runs from 112 to 155. Half is carried by free paths of over 12 nm, in modes that hold 0.34% of the heat capacity. Half is carried by phonons that are faster than 1.1 km/s, and half by those that live longer than 8.6 ps. These medians follow whichever modes still carry the heat, so more scattering can raise them.", "By frequency, in steps of 10 cm⁻¹ from zero, the shares of the heat are 29, 48, 8, 3, 4, 1, 2 and 2%, with 3% above 80. By branch, counted from the lowest at each wavevector, the first 6 carry 29, 26, 22, 1, 4 and 1%, and the other 60 together 17%.", "These are the 8 modes with the largest shares of the heat on this mesh of 343 wavevectors, each with its number of equivalent wavevectors, its frequency, speed and lifetime, and their joint share: branch 3 at q = (1/7, 0, 0), ×4, 10 cm⁻¹, 1.9 km/s, 24 ps, 8.3%; branch 3 at q = (0, 0, 1/7), ×2, 10 cm⁻¹, 2.0 km/s, 26 ps, 4.5%; branch 3 at q = (1/7, 0, 1/7), ×8, 15 cm⁻¹, 1.9 km/s, 8.6 ps, 4.5%; branch 2 at q = (1/7, 0, 0), ×4, 7 cm⁻¹, 1.3 km/s, 27 ps, 4.2%; branch 2 at q = (1/7, 0, 1/7), ×8, 9 cm⁻¹, 1.2 km/s, 18 ps, 4.2%; branch 1 at q = (1/7, 0, 0), ×4, 7 cm⁻¹, 1.3 km/s, 27 ps, 4.1%; branch 1 at q = (1/7, 0, 1/7), ×8, 7 cm⁻¹, 0.99 km/s, 24 ps, 3.5%; branch 3 at q = (1/7, 1/7, 0), ×4, 16 cm⁻¹, 2.0 km/s, 8.6 ps, 2.8%. The modes nearest Γ also stand for the longer waves that the mesh misses, so their shares, and those of the lowest frequencies, depend on the mesh. The four-phonon rates are sampled at random, so the lifetime and share of a mode that is scattered mostly that way can be far off.", "It would be 15% higher without four-phonon scattering, the same with one isotope of each element, and the same by relaxation times. Tunnelling between modes gives 45% of it, or 0.10 W/(m K), which is left out of the shares of the heat above. Our own correction for the longest sound waves, which phono3py's mesh samples poorly, gives 10% of the conductivity. In grains of 100 nm, whose walls scatter every phonon, it is 0.20 W/(m K), or 87% as much. That includes 0.10 W/(m K) of tunnelling, which was calculated again with the walls' scattering added to the modes' widths. Of the heat in those grains, tunnelling aside, half is carried below 15 cm⁻¹ and nine tenths below 48, and the lowest three branches carry 73%. With tunnelling, the conductivity within such a grain is 0.20 W/(m K) along a, 0.20 along b and 0.21 along c. Tunnelling isn't calculated again for the mean values without four-phonon scattering and with one isotope of each element, but is held at 0.10 W/(m K).", "By the fitted force constants, the lowest optical mode at Γ is 19 cm⁻¹, with 88% of its kinetic energy on Tl and 12% on I; and the lowest mode of the waves that double the cell, at Z, is 18 cm⁻¹, moving the atoms mostly perpendicular to c, with 73% of its kinetic energy on Tl and 25% on I (13% on I2 and 12% on I1). Under 40 cm⁻¹ the fit can be off by tens of cm⁻¹, and can hide a weak instability. A mode can be low because its atoms are heavy, so these shares needn't show which atom is held most loosely.", "At 300 K its phonons are strongly damped. Heat then also shifts their frequencies, which is left out, and can change the value by a third or more.", "A separate calculation of its harmonic spectrum, by frozen waves, found no imaginary mode at its own wavevectors.", "The remaining notes are on the crystal's structure and ground state.", "The ground state's band edges weren't searched for again with spin–orbit coupling, so its gap with that may be too wide."]}, "run_times": {"this_property": ["Drawing of randomly displaced supercells: 2 s on 4 vCPUs (AMD EPYC).", "r²SCAN+rVV10 single point, 66 runs: from 15 s (66 atoms, 2 k-points) to 91 s (110 atoms, 4 k-points) on 16 vCPUs (AMD EPYC), summing to 42 min.", "r²SCAN DFPT permittivity and Born charges with their ground state (22 atoms, 3×3×3 k-mesh, further k-points of its own for the field's response): 59 s on 16 vCPUs (AMD EPYC).", "phono3py and FourPhonon, phonon Boltzmann transport with three-phonon scattering and randomly sampled four-phonon processes, after a fit of force constants to given forces (22 atoms, 343 three-phonon q-points): 3.5 min on 16 vCPUs (AMD EPYC).", "Together these used 12 vCPU-hours."]}}